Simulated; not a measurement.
{"formula": "Zn2Ti2SnO7", "space_group": "Cmcm", "property": "relaxed structure and formation energy", "method": {"name": "r²SCAN", "program": "dft", "known_error": "On oxides and halides in our tests, it missed measured formation enthalpies by 0.07 eV per atom and volumes by 1% on average. Its competing phases and elements may have used any of our builds. Put on one zero, their energies agreed within 0.13 meV per atom in nine of ten, but about one magnetic run in fifty ended in another state."}, "notes": ["The values with spin–orbit coupling rest on a further run, with no atom moved. All the others leave it out.", "The hull is built from a list of measured and predicted phases of these elements, in the same method. Most of those were relaxed by a learned potential and then loosely by DFT, which in a few left the potential's cell as it was.", "In our tests the cohesive energies of 22 transition metals missed by 0.4 eV per atom on average, and a compound carries its elements' errors in proportion.", "A label such as O1 counts that element's sites, in the structure's order.", "The gap in r²SCAN is typically 20 to 30% too narrow, by our tests."], "values": {"formation_energy_eV_per_atom": -2.342, "energy_above_hull_meV_per_atom": 112, "cohesive_energy_eV_per_atom": 5.3, "band_gap_eV": 2.8, "gap_is_direct": false, "least_direct_gap_eV": 2.86, "density_g_per_cm3": 4.65, "volume_Å3_per_atom": 13.61, "magnetic_order": "none", "formation_energy_with_spin_orbit_eV_per_atom": -2.339, "band_gap_with_spin_orbit_eV": 2.79, "least_direct_gap_with_spin_orbit_eV": 2.85, "dimensions_of_bonding": 3, "is_polar": false, "nearest_neighbours_Å": {"Ti–O": 1.79, "Zn–O": 1.95, "Sn–O": 2.17}, "neighbours": {"Zn": "4 O (2 at 1.95 and 2 at 1.96 Å) [ZnO₄ tetrahedron, angles 107 to 114°]", "Ti": "4 O (2 at 1.79, 1 at 1.82 and 1 at 1.93 Å) [TiO₄ tetrahedron, angles 107 to 119°]", "Sn": "5 O (1 at 2.17 and 4 at 2.41 Å)", "O1": "2 Ti at 1.93 Å (115° apart) and 1 Sn at 2.17 Å", "O2": "1 Ti at 1.82 Å and 2 Zn at 1.95 Å", "O3": "1 Ti at 1.79 Å, 1 Zn at 1.96 Å (Ti–O–Zn 121°) and 1 Sn at 2.41 Å"}, "shortest_distances_of_other_pairs_Å": {"Ti–Ti": 3.26, "Zn–Ti": 3.26, "Zn–Zn": 3.26, "Zn–Sn": 3.44, "Ti–Sn": 3.6}, "lowest_mixture_of_other_formulas": [{"formula": "Zn2Ti3O8", "space_group": "P4_332", "share_of_atoms": 0.722, "formation_energy_eV_per_atom": -2.822, "structure_is_from": "the Materials Project"}, {"formula": "SnO2", "space_group": "P4_2/mnm", "share_of_atoms": 0.125, "formation_energy_eV_per_atom": -1.869, "structure_is_from": "the Materials Project"}, {"formula": "ZnO", "space_group": "P6_3mc", "share_of_atoms": 0.111, "formation_energy_eV_per_atom": -1.636, "structure_is_from": "the Materials Project"}, {"formula": "Sn", "share_of_atoms": 0.042}], "energy_above_that_mixture_meV_per_atom": 112}, "structure": {"cell": {"a": 14.017, "b": 7.145, "c": 6.522}, "sites": [["Zn", "8e", 0.1945, 0, 0], ["Ti", "8g", 0.1162, 0.3653, 0.25], ["Sn", "4c", 0, 0.8146, 0.25], ["O", "4c", 0, 0.5113, 0.25], ["O", "8g", 0.2301, 0.4868, 0.25], ["O", "16h", 0.1136, 0.2233, 0.0238]], "relaxed_in": "r²SCAN", "before_relaxation": {"source": "a calculated one from the Alexandria database", "space_group": "Cmcm", "cell": {"a": 14.09, "b": 7.45, "c": 6.648}, "sites": [["Zn", "8e", 0.1971, 0, 0], ["Ti", "8g", 0.1158, 0.3532, 0.25], ["Sn", "4c", 0, 0.7984, 0.25], ["O", "4c", 0, 0.4966, 0.25], ["O", "8g", 0.2272, 0.4808, 0.25], ["O", "16h", 0.1144, 0.215, 0.0273]]}}, "notes_on_the_results": {"notes": ["DFT reaches this structure both by itself and after a learned potential has taken the relaxation's first steps. No distortion of lower symmetry was looked for, except any that an order of spins or orbitals brings, so the crystal may be unstable against one.", "Through its 4 O, Zn shares corners with 2 Zn (Zn–O–Zn 114°), 4 Ti and 2 Sn. Through its 4 O, Ti shares corners with 4 Zn, 1 Ti (Ti–O–Ti 115°) and 3 Sn. Through its 5 O, Sn shares corners with 4 Zn and 6 Ti.", "The formation energy is relative to hcp Zn, ω-Ti (lower in r²SCAN than its usual form), grey Sn and O₂ molecules.", "Another structure of this formula, one from the Materials Project in space group Cmc2_1, is level with the crystal, and has nearly the same volume.", "No moments survive from a start with parallel spins.", "The band gap is indirect, from a point near k = (0, 0.45, 0) to the zone-boundary point k = (1, 0, 0). The least direct gap lies at the zone-boundary point k = (0.5, 0.5, 0). Here k is in the reciprocal axes of the conventional cell."]}, "run_times": {"relaxation_and_ground_state": ["The learned potential PET-MAD, first guess at the structure, which DFT may not use (24 atoms): 14 s on 4 vCPUs (AMD EPYC).", "r²SCAN single point, 3 runs (24 atoms): from 9 s (16 k-points) to 24 s (36 k-points, spin-polarised) on 4 vCPUs (AMD EPYC), summing to 55 s.", "r²SCAN single point (24 atoms, 128 k-points): 12 s on 16 vCPUs (AMD EPYC).", "r²SCAN relaxation (24 atoms, 36 k-points, 8 steps): 13 s on 16 vCPUs (AMD EPYC).", "r²SCAN relaxation (24 atoms, 16 k-points, 8 steps): 24 s on 4 vCPUs (AMD EPYC).", "r²SCAN single point with band energies (24 atoms, 36 k-points, bands at 51 k-points): 8 s on 16 vCPUs (AMD EPYC).", "r²SCAN single point with band energies (24 atoms, 36 k-points, bands at 17 k-points): 19 s on 4 vCPUs (AMD EPYC).", "r²SCAN+SOC single point with band energies (24 atoms, 16 k-points, bands at 10 k-points): 14 s on 16 vCPUs (AMD EPYC).", "Together these used 20 vCPU-minutes."]}}